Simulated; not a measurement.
{"material": "amorphous La₀.₉Ca₀.₁O₁.₄₅ on GaN", "family": "amorphous insulators on GaN and silicon carbide", "design": {"channel": "GaN", "host": "La", "guest": "Ca", "share": 0.1, "nitrogen": 0}, "what": "one periodic stack of amorphous La₀.₉Ca₀.₁O₁.₄₅ and GaN(0001), with two interfaces", "formula": "Ca4Ga120La36H18N120O67", "method": "Quenched from the melt with the learned potential PET-MAD, and partly relaxed in r²SCAN with the channel's inner planes held. The barriers use this stack's line-up, HSE06 edges for the channel, and dielectric-dependent PBE0 edges for the vibrating glass. The channel is two mirrored halves, whose backs are capped with hydrogen and face each other across a gap.", "check_against_measurements": {"summary": "Barriers for holes were compared with 18 photoemission values from three groups, mostly of simple oxides on GaN. A change of insulator within one group's values was 0.63 eV off, against 1.03 eV for predicting no change, but among the metal oxides alone it was hardly better than predicting no change. Barriers for electrons failed the same check (1.6 eV off, no better than no change), and oxynitrides, the interface's own dipole and the other properties are unchecked.", "properties": {"barrier for holes": {"bar": "missed, with an error in a change of 0.63 eV, where 0.5 was allowed and predicting no change gives 1.03", "least_change_taken_as_resolved": "0.65 eV"}}, "failed": {"barrier for electrons": "an error in a change of 1.63 eV, against a bar of 0.50 and 1.60 for predicting no change"}}, "known_limit": "Against 12 measured cases on GaN and SiC, ten of this method's conduction edges were within about 0.8 eV, as often high as low. MgO's was about 3 eV too low, and that of an oxide of Al and Ti 1.5 eV too high. So a change in the barrier for electrons between insulators was no better than predicting none.", "caveats": ["By our own rule, a cell is partly crystallised if its cations' strongest Bragg peak is over half a perfect crystal's. Glassy ones have 0.15 to 0.4 of it, and some lie between.", "The hybrid's gaps of these glasses can miss those of real films by about 2 eV either way. Silica's is 9.9 eV against a measured 8.9 (Afanas'ev and Stesmans, 2000), and MgO's barriers on GaN are 2.3 eV for holes and 0.1 for electrons, against a measured 1.2 and 2.8 (Supardan and colleagues, 2019)."], "against_photoemission": "This very pair wasn't compared. In the check's La₂O₃ on GaN, the barrier for holes is 0.97 eV below one group's measured value. This design may miss by another amount.", "quench_ps": 14.1, "partly_crystallised": false, "strongest_bragg_peak_of_the_cations": 0.337, "barriers_ev": {"electrons": 1.733, "holes": -0.126}, "r2scan_gap_at_one_k_point_ev": 1.737, "largest_force_left_ev_angstrom": 0.245, "structure_from_learned_potential": {"lattice_angstrom": [[9.567, 5.524, 0.0], [-9.567, 5.524, 0.0], [0.0, 0.0, 48.394]], "sites_fractional": [["Ga", 0.0033, 0.4978, 0.5803], ["Ga", 0.1653, 0.833, 0.5654], ["Ga", 0.0146, 0.9975, 0.582], ["Ga", 0.159, 0.3275, 0.5797], ["Ga", 0.3396, 0.6739, 0.5821], ["Ga", 0.3306, 0.1663, 0.5698], ["Ga", 0.4926, 0.4947, 0.5834], ["Ga", 0.6754, 0.835, 0.5849], ["Ga", 0.4953, 0.0003, 0.582], ["Ga", 0.672, 0.3366, 0.5798], ["Ga", 0.8434, 0.6654, 0.5803], ["Ga", 0.8319, 0.1624, 0.5816], ["N", 0.171, 0.6672, 0.5657], ["N", 0.3345, 0.0009, 0.5637], ["N", 0.1655, 0.1672, 0.5647], ["N", 0.33, 0.5005, 0.5685], ["N", 0.5077, 0.8382, 0.5688], ["N", 0.5005, 0.3336, 0.5668], ["N", 0.6671, 0.6617, 0.5698], ["N", 0.8423, 0.9981, 0.569], ["N", 0.6638, 0.1641, 0.5677], ["N", 0.8383, 0.4991, 0.566], ["N", 0.9977, 0.8321, 0.5639], ["N", 0.9952, 0.3294, 0.5662], ["Ga", 0.1672, 0.661, 0.5247], ["Ga", 0.3376, 0.0019, 0.5229], ["Ga", 0.1632, 0.1666, 0.5246], ["Ga", 0.3333, 0.5, 0.5273], ["Ga", 0.5021, 0.834, 0.5276], ["Ga", 0.5036, 0.3373, 0.5254], ["Ga", 0.6663, 0.6667, 0.528], ["Ga", 0.8336, 0.9994, 0.5278], ["Ga", 0.6671, 0.1664, 0.527], ["Ga", 0.8345, 0.5003, 0.5261], ["Ga", 0.9947, 0.8334, 0.5239], ["Ga", 0.9983, 0.3319, 0.5263], ["N", 0.0, 0.5, 0.5129], ["N", 0.1667, 0.8333, 0.5129], ["N", 0.0, 0.0, 0.5129], ["N", 0.1667, 0.3333, 0.5129], ["N", 0.3333, 0.6667, 0.5129], ["N", 0.3333, 0.1667, 0.5129], ["N", 0.5, 0.5, 0.5129], ["N", 0.6667, 0.8333, 0.5129], ["N", 0.5, 0.0, 0.5129], ["N", 0.6667, 0.3333, 0.5129], ["N", 0.8333, 0.6667, 0.5129], ["N", 0.8333, 0.1667, 0.5129], ["Ga", 0.0, 0.5, 0.4724], ["Ga", 0.1667, 0.8333, 0.4724], ["Ga", 0.0, 0.0, 0.4724], ["Ga", 0.1667, 0.3333, 0.4724], ["Ga", 0.3333, 0.6667, 0.4724], ["Ga", 0.3333, 0.1667, 0.4724], ["Ga", 0.5, 0.5, 0.4724], ["Ga", 0.6667, 0.8333, 0.4724], ["Ga", 0.5, 0.0, 0.4724], ["Ga", 0.6667, 0.3333, 0.4724], ["Ga", 0.8333, 0.6667, 0.4724], ["Ga", 0.8333, 0.1667, 0.4724], ["N", 0.1667, 0.6667, 0.4592], ["N", 0.3333, 1.0, 0.4592], ["N", 0.1667, 0.1667, 0.4592], ["N", 0.3333, 0.5, 0.4592], ["N", 0.5, 0.8333, 0.4592], ["N", 0.5, 0.3333, 0.4592], ["N", 0.6667, 0.6667, 0.4592], ["N", 0.8333, 1.0, 0.4592], ["N", 0.6667, 0.1667, 0.4592], ["N", 0.8333, 0.5, 0.4592], ["N", 0.0, 0.8333, 0.4592], ["N", 1.0, 0.3333, 0.4592], ["Ga", 0.1667, 0.6667, 0.4188], ["Ga", 0.3333, 1.0, 0.4188], ["Ga", 0.1667, 0.1667, 0.4188], ["Ga", 0.3333, 0.5, 0.4188], ["Ga", 0.5, 0.8333, 0.4188], ["Ga", 0.5, 0.3333, 0.4188], ["Ga", 0.6667, 0.6667, 0.4188], ["Ga", 0.8333, 1.0, 0.4188], ["Ga", 0.6667, 0.1667, 0.4188], ["Ga", 0.8333, 0.5, 0.4188], ["Ga", 0.0, 0.8333, 0.4188], ["Ga", 1.0, 0.3333, 0.4188], ["N", 0.0, 0.5, 0.4055], ["N", 0.1667, 0.8333, 0.4055], ["N", 0.0, 0.0, 0.4055], ["N", 0.1667, 0.3333, 0.4055], ["N", 0.3333, 0.6667, 0.4055], ["N", 0.3333, 0.1667, 0.4055], ["N", 0.5, 0.5, 0.4055], ["N", 0.6667, 0.8333, 0.4055], ["N", 0.5, 0.0, 0.4055], ["N", 0.6667, 0.3333, 0.4055], ["N", 0.8333, 0.6667, 0.4055], ["N", 0.8333, 0.1667, 0.4055], ["Ga", 0.0, 0.5, 0.3651], ["Ga", 0.1667, 0.8333, 0.3651], ["Ga", 0.0, 0.0, 0.3651], ["Ga", 0.1667, 0.3333, 0.3651], ["Ga", 0.3333, 0.6667, 0.3651], ["Ga", 0.3333, 0.1667, 0.3651], ["Ga", 0.5, 0.5, 0.3651], ["Ga", 0.6667, 0.8333, 0.3651], ["Ga", 0.5, 0.0, 0.3651], ["Ga", 0.6667, 0.3333, 0.3651], ["Ga", 0.8333, 0.6667, 0.3651], ["Ga", 0.8333, 0.1667, 0.3651], ["N", 0.1667, 0.6667, 0.3519], ["N", 0.3333, 1.0, 0.3519], ["N", 0.1667, 0.1667, 0.3519], ["N", 0.3333, 0.5, 0.3519], ["N", 0.5, 0.8333, 0.3519], ["N", 0.5, 0.3333, 0.3519], ["N", 0.6667, 0.6667, 0.3519], ["N", 0.8333, 1.0, 0.3519], ["N", 0.6667, 0.1667, 0.3519], ["N", 0.8333, 0.5, 0.3519], ["N", 0.0, 0.8333, 0.3519], ["N", 1.0, 0.3333, 0.3519], ["H", 0.3333, 1.0, 0.3308], ["H", 0.1667, 0.1667, 0.3308], ["H", 0.3333, 0.5, 0.3308], ["H", 0.5, 0.8333, 0.3308], ["H", 0.6667, 0.6667, 0.3308], ["H", 0.6667, 0.1667, 0.3308], ["H", 0.8333, 0.5, 0.3308], ["H", 0.0, 0.8333, 0.3308], ["H", 1.0, 0.3333, 0.3308], ["Ga", 0.9999, 0.5049, 0.0014], ["Ga", 0.1667, 0.8328, 0.0076], ["Ga", 0.0021, 0.0012, 0.9974], ["Ga", 0.1776, 0.3295, 0.0006], ["Ga", 0.3345, 0.6632, 0.999], ["Ga", 0.335, 0.165, 0.9994], ["Ga", 0.501, 0.4965, 0.0115], ["Ga", 0.6696, 0.8363, 0.0], ["Ga", 0.4981, 0.991, 0.9979], ["Ga", 0.6696, 0.3341, 0.0], ["Ga", 0.8318, 0.6633, 0.9982], ["Ga", 0.8352, 0.1669, 0.9967], ["N", 0.1716, 0.6677, 0.014], ["N", 0.3362, 0.9989, 0.0132], ["N", 0.1684, 0.1611, 0.0136], ["N", 0.3344, 0.4998, 0.0149], ["N", 0.4995, 0.8288, 0.0131], ["N", 0.5005, 0.3285, 0.0145], ["N", 0.6684, 0.6674, 0.0137], ["N", 0.837, 0.002, 0.0122], ["N", 0.6653, 0.1623, 0.0115], ["N", 0.8323, 0.5009, 0.0141], ["N", 0.9977, 0.8313, 0.0124], ["N", 0.0063, 0.3351, 0.0112], ["Ga", 0.1674, 0.6653, 0.0548], ["Ga", 0.336, 0.0016, 0.0542], ["Ga", 0.1665, 0.1654, 0.0536], ["Ga", 0.3304, 0.5001, 0.0554], ["Ga", 0.5, 0.8331, 0.0533], ["Ga", 0.5002, 0.3295, 0.0552], ["Ga", 0.6701, 0.6703, 0.0548], ["Ga", 0.8345, 0.0016, 0.0529], ["Ga", 0.6671, 0.1655, 0.0526], ["Ga", 0.8329, 0.5002, 0.0539], ["Ga", 0.9979, 0.8336, 0.0539], ["Ga", 0.9999, 0.3324, 0.0528], ["N", 0.0, 0.5, 0.0669], ["N", 0.1667, 0.8333, 0.0669], ["N", 0.0, 0.0, 0.0669], ["N", 0.1667, 0.3333, 0.0669], ["N", 0.3333, 0.6667, 0.0669], ["N", 0.3333, 0.1667, 0.0669], ["N", 0.5, 0.5, 0.0669], ["N", 0.6667, 0.8333, 0.0669], ["N", 0.5, 0.0, 0.0669], ["N", 0.6667, 0.3333, 0.0669], ["N", 0.8333, 0.6667, 0.0669], ["N", 0.8333, 0.1667, 0.0669], ["Ga", 0.0, 0.5, 0.1073], ["Ga", 0.1667, 0.8333, 0.1073], ["Ga", 0.0, 0.0, 0.1073], ["Ga", 0.1667, 0.3333, 0.1073], ["Ga", 0.3333, 0.6667, 0.1073], ["Ga", 0.3333, 0.1667, 0.1073], ["Ga", 0.5, 0.5, 0.1073], ["Ga", 0.6667, 0.8333, 0.1073], ["Ga", 0.5, 0.0, 0.1073], ["Ga", 0.6667, 0.3333, 0.1073], ["Ga", 0.8333, 0.6667, 0.1073], ["Ga", 0.8333, 0.1667, 0.1073], ["N", 0.1667, 0.6667, 0.1206], ["N", 0.3333, 1.0, 0.1206], ["N", 0.1667, 0.1667, 0.1206], ["N", 0.3333, 0.5, 0.1206], ["N", 0.5, 0.8333, 0.1206], ["N", 0.5, 0.3333, 0.1206], ["N", 0.6667, 0.6667, 0.1206], ["N", 0.8333, 1.0, 0.1206], ["N", 0.6667, 0.1667, 0.1206], ["N", 0.8333, 0.5, 0.1206], ["N", 0.0, 0.8333, 0.1206], ["N", 1.0, 0.3333, 0.1206], ["Ga", 0.1667, 0.6667, 0.161], ["Ga", 0.3333, 1.0, 0.161], ["Ga", 0.1667, 0.1667, 0.161], ["Ga", 0.3333, 0.5, 0.161], ["Ga", 0.5, 0.8333, 0.161], ["Ga", 0.5, 0.3333, 0.161], ["Ga", 0.6667, 0.6667, 0.161], ["Ga", 0.8333, 1.0, 0.161], ["Ga", 0.6667, 0.1667, 0.161], ["Ga", 0.8333, 0.5, 0.161], ["Ga", 0.0, 0.8333, 0.161], ["Ga", 1.0, 0.3333, 0.161], ["N", 0.0, 0.5, 0.1742], ["N", 0.1667, 0.8333, 0.1742], ["N", 0.0, 0.0, 0.1742], ["N", 0.1667, 0.3333, 0.1742], ["N", 0.3333, 0.6667, 0.1742], ["N", 0.3333, 0.1667, 0.1742], ["N", 0.5, 0.5, 0.1742], ["N", 0.6667, 0.8333, 0.1742], ["N", 0.5, 0.0, 0.1742], ["N", 0.6667, 0.3333, 0.1742], ["N", 0.8333, 0.6667, 0.1742], ["N", 0.8333, 0.1667, 0.1742], ["Ga", 0.0, 0.5, 0.2147], ["Ga", 0.1667, 0.8333, 0.2147], ["Ga", 0.0, 0.0, 0.2147], ["Ga", 0.1667, 0.3333, 0.2147], ["Ga", 0.3333, 0.6667, 0.2147], ["Ga", 0.3333, 0.1667, 0.2147], ["Ga", 0.5, 0.5, 0.2147], ["Ga", 0.6667, 0.8333, 0.2147], ["Ga", 0.5, 0.0, 0.2147], ["Ga", 0.6667, 0.3333, 0.2147], ["Ga", 0.8333, 0.6667, 0.2147], ["Ga", 0.8333, 0.1667, 0.2147], ["N", 0.1667, 0.6667, 0.2279], ["N", 0.3333, 1.0, 0.2279], ["N", 0.1667, 0.1667, 0.2279], ["N", 0.3333, 0.5, 0.2279], ["N", 0.5, 0.8333, 0.2279], ["N", 0.5, 0.3333, 0.2279], ["N", 0.6667, 0.6667, 0.2279], ["N", 0.8333, 1.0, 0.2279], ["N", 0.6667, 0.1667, 0.2279], ["N", 0.8333, 0.5, 0.2279], ["N", 0.0, 0.8333, 0.2279], ["N", 1.0, 0.3333, 0.2279], ["H", 0.3333, 1.0, 0.249], ["H", 0.1667, 0.1667, 0.249], ["H", 0.3333, 0.5, 0.249], ["H", 0.5, 0.8333, 0.249], ["H", 0.6667, 0.6667, 0.249], ["H", 0.6667, 0.1667, 0.249], ["H", 0.8333, 0.5, 0.249], ["H", 0.0, 0.8333, 0.249], ["H", 1.0, 0.3333, 0.249], ["O", 0.1934, 0.8267, 0.6701], ["La", 0.2898, 0.9876, 0.8756], ["La", 0.5419, 0.5961, 0.9464], ["O", 0.3222, 0.6292, 0.9616], ["La", 0.6431, 0.6742, 0.8762], ["O", 0.328, 0.6964, 0.6198], ["O", 0.0048, 0.5371, 0.9645], ["O", 0.0275, 0.4228, 0.7764], ["O", 0.2129, 0.8101, 0.8425], ["La", 0.5305, 0.163, 0.9349], ["O", 0.0579, 0.4932, 0.6734], ["O", 0.2893, 0.1934, 0.7962], ["O", 0.9235, 0.8996, 0.8014], ["O", 0.9983, 0.6639, 0.7981], ["La", 0.2669, 0.3058, 0.836], ["La", 0.8336, 0.5037, 0.9312], ["O", 0.7047, 0.3713, 0.7908], ["La", 0.7332, 0.0624, 0.7241], ["O", 0.6075, 0.4481, 0.7345], ["O", 0.0362, 0.5125, 0.6175], ["O", 0.0867, 0.9956, 0.6164], ["La", 0.1484, 0.9208, 0.8088], ["O", 0.7725, 0.4872, 0.6732], ["La", 0.976, 0.6821, 0.6921], ["La", 0.0735, 0.4116, 0.7162], ["O", 0.4642, 0.8532, 0.8061], ["O", 0.6693, 0.3532, 0.9628], ["O", 0.719, 0.0879, 0.783], ["O", 0.2944, 0.3885, 0.7401], ["Ca", 0.5618, 0.9563, 0.8516], ["O", 0.5225, 0.0922, 0.7367], ["La", 0.7791, 0.6025, 0.8175], ["O", 0.817, 0.1526, 0.6195], ["O", 0.4802, 0.9574, 0.8998], ["O", 0.0081, 0.1461, 0.7372], ["La", 0.0657, 0.3859, 0.9438], ["Ca", 0.1268, 0.285, 0.7763], ["O", 0.5203, 0.8808, 0.6992], ["O", 0.8073, 0.6653, 0.961], ["O", 0.4306, 0.9994, 0.6174], ["O", 0.652, 0.5392, 0.9124], ["La", 0.8611, 0.2861, 0.8114], ["La", 0.3093, 0.7687, 0.9275], ["O", 0.5975, 0.172, 0.6626], ["La", 0.7019, 0.976, 0.927], ["O", 0.8724, 0.7281, 0.8586], ["La", 0.7013, 0.6209, 0.6411], ["La", 0.5036, 0.0796, 0.7875], ["O", 0.8437, 0.177, 0.9586], ["O", 0.3121, 0.4685, 0.8015], ["O", 0.1257, 0.2881, 0.6167], ["La", 0.8828, 0.5152, 0.7582], ["La", 0.1646, 0.7874, 0.6275], ["O", 0.8002, 0.0851, 0.6764], ["La", 0.6599, 0.8465, 0.7926], ["Ca", 0.9392, 0.8365, 0.9302], ["O", 0.4754, 0.9569, 0.9601], ["La", 0.6141, 0.2917, 0.7053], ["O", 0.2227, 0.3343, 0.9633], ["La", 0.2306, 0.2081, 0.7087], ["La", 0.9736, 0.9275, 0.751], ["O", 0.1577, 0.0615, 0.851], ["La", 0.2006, 0.1603, 0.9302], ["La", 0.3092, 0.8831, 0.7235], ["O", 0.5507, 0.4677, 0.8457], ["O", 0.1622, 0.8832, 0.9167], ["La", 0.9603, 0.3326, 0.8761], ["O", 0.106, 0.4939, 0.8426], ["O", 0.4235, 0.2801, 0.6799], ["O", 0.8221, 0.9048, 0.9008], ["O", 0.1009, 0.6345, 0.7266], ["O", 0.6927, 0.8353, 0.623], ["O", 0.7842, 0.7463, 0.6812], ["La", 0.9151, 0.9935, 0.8497], ["O", 0.6744, 0.832, 0.8412], ["O", 0.4671, 0.4643, 0.6211], ["La", 0.2206, 0.6296, 0.8062], ["O", 0.1275, 0.276, 0.6759], ["O", 0.0202, 0.0076, 0.9599], ["O", 0.2778, 0.9094, 0.7718], ["O", 0.7901, 0.1288, 0.854], ["La", 0.4663, 0.4098, 0.7743], ["La", 0.6086, 0.3131, 0.8667], ["O", 0.4887, 0.112, 0.8405], ["O", 0.6694, 0.3612, 0.6172], ["O", 0.741, 0.8725, 0.7434], ["O", 0.9, 0.6841, 0.6168], ["O", 0.665, 0.8223, 0.9622], ["O", 0.8394, 0.3295, 0.7228], ["O", 0.0849, 0.2644, 0.9055], ["O", 0.6419, 0.6309, 0.7823], ["O", 0.4013, 0.2033, 0.9008], ["O", 0.3579, 0.167, 0.9623], ["Ca", 0.0241, 0.6371, 0.8628], ["O", 0.8278, 0.4325, 0.848], ["La", 0.8406, 0.3497, 0.6473], ["La", 0.6523, 0.6659, 0.7197], ["La", 0.2234, 0.4779, 0.6435], ["O", 0.0366, 0.2132, 0.8229], ["O", 0.7427, 0.2929, 0.9059], ["O", 0.8725, 0.7016, 0.7334], ["La", 0.4498, 0.219, 0.6373], ["La", 0.5824, 0.9518, 0.6537], ["La", 0.9633, 0.0876, 0.6451], ["O", 0.5088, 0.7136, 0.9131], ["O", 0.1541, 0.9709, 0.7191], ["O", 0.0561, 0.5427, 0.906]]}, "structure_after_r2scan": {"lattice_angstrom": [[9.567, 5.524, 0.0], [-9.567, 5.524, 0.0], [0.0, 0.0, 48.394]], "sites_fractional": [["Ga", 0.9978, 0.4936, 0.5802], ["Ga", 0.1639, 0.8341, 0.5704], ["Ga", 0.0067, 0.998, 0.5818], ["Ga", 0.1593, 0.3277, 0.5797], ["Ga", 0.3382, 0.6702, 0.5815], ["Ga", 0.3296, 0.1664, 0.571], ["Ga", 0.4935, 0.4954, 0.5825], ["Ga", 0.6714, 0.8343, 0.5841], ["Ga", 0.4984, 0.999, 0.5824], ["Ga", 0.6704, 0.3351, 0.5809], ["Ga", 0.8443, 0.6661, 0.5801], ["Ga", 0.8318, 0.1637, 0.5822], ["N", 0.1683, 0.6672, 0.5667], ["N", 0.334, 0.0003, 0.5651], ["N", 0.1643, 0.1661, 0.5648], ["N", 0.3299, 0.499, 0.5675], ["N", 0.5044, 0.8356, 0.568], ["N", 0.5001, 0.333, 0.5667], ["N", 0.6678, 0.6624, 0.5693], ["N", 0.8377, 0.9984, 0.5683], ["N", 0.6642, 0.1644, 0.5677], ["N", 0.8348, 0.4975, 0.5658], ["N", 0.9988, 0.8342, 0.5642], ["N", 0.9958, 0.3284, 0.566], ["Ga", 0.1669, 0.6634, 0.5257], ["Ga", 0.3361, 0.0003, 0.5242], ["Ga", 0.1635, 0.1666, 0.525], ["Ga", 0.333, 0.4998, 0.5271], ["Ga", 0.5018, 0.8339, 0.5275], ["Ga", 0.5033, 0.3367, 0.5258], ["Ga", 0.6667, 0.6669, 0.528], ["Ga", 0.8332, 0.9998, 0.5278], ["Ga", 0.6672, 0.1666, 0.5274], ["Ga", 0.8338, 0.4998, 0.5263], ["Ga", 0.9969, 0.8336, 0.5247], ["Ga", 0.9983, 0.3317, 0.5264], ["N", 0.0, 0.5, 0.5129], ["N", 0.1667, 0.8333, 0.5129], ["N", 0.0, 0.0, 0.5129], ["N", 0.1667, 0.3333, 0.5129], ["N", 0.3333, 0.6667, 0.5129], ["N", 0.3333, 0.1667, 0.5129], ["N", 0.5, 0.5, 0.5129], ["N", 0.6667, 0.8333, 0.5129], ["N", 0.5, 0.0, 0.5129], ["N", 0.6667, 0.3333, 0.5129], ["N", 0.8333, 0.6667, 0.5129], ["N", 0.8333, 0.1667, 0.5129], ["Ga", 0.0, 0.5, 0.4724], ["Ga", 0.1667, 0.8333, 0.4724], ["Ga", 0.0, 0.0, 0.4724], ["Ga", 0.1667, 0.3333, 0.4724], ["Ga", 0.3333, 0.6667, 0.4724], ["Ga", 0.3333, 0.1667, 0.4724], ["Ga", 0.5, 0.5, 0.4724], ["Ga", 0.6667, 0.8333, 0.4724], ["Ga", 0.5, 0.0, 0.4724], ["Ga", 0.6667, 0.3333, 0.4724], ["Ga", 0.8333, 0.6667, 0.4724], ["Ga", 0.8333, 0.1667, 0.4724], ["N", 0.1667, 0.6667, 0.4592], ["N", 0.3333, 1.0, 0.4592], ["N", 0.1667, 0.1667, 0.4592], ["N", 0.3333, 0.5, 0.4592], ["N", 0.5, 0.8333, 0.4592], ["N", 0.5, 0.3333, 0.4592], ["N", 0.6667, 0.6667, 0.4592], ["N", 0.8333, 1.0, 0.4592], ["N", 0.6667, 0.1667, 0.4592], ["N", 0.8333, 0.5, 0.4592], ["N", 0.0, 0.8333, 0.4592], ["N", 1.0, 0.3333, 0.4592], ["Ga", 0.1667, 0.6667, 0.4188], ["Ga", 0.3333, 1.0, 0.4188], ["Ga", 0.1667, 0.1667, 0.4188], ["Ga", 0.3333, 0.5, 0.4188], ["Ga", 0.5, 0.8333, 0.4188], ["Ga", 0.5, 0.3333, 0.4188], ["Ga", 0.6667, 0.6667, 0.4188], ["Ga", 0.8333, 1.0, 0.4188], ["Ga", 0.6667, 0.1667, 0.4188], ["Ga", 0.8333, 0.5, 0.4188], ["Ga", 0.0, 0.8333, 0.4188], ["Ga", 1.0, 0.3333, 0.4188], ["N", 0.0, 0.5, 0.4055], ["N", 0.1667, 0.8333, 0.4055], ["N", 0.0, 0.0, 0.4055], ["N", 0.1667, 0.3333, 0.4055], ["N", 0.3333, 0.6667, 0.4055], ["N", 0.3333, 0.1667, 0.4055], ["N", 0.5, 0.5, 0.4055], ["N", 0.6667, 0.8333, 0.4055], ["N", 0.5, 0.0, 0.4055], ["N", 0.6667, 0.3333, 0.4055], ["N", 0.8333, 0.6667, 0.4055], ["N", 0.8333, 0.1667, 0.4055], ["Ga", 0.0, 0.5, 0.3651], ["Ga", 0.1667, 0.8333, 0.3651], ["Ga", 0.0, 0.0, 0.3651], ["Ga", 0.1667, 0.3333, 0.3651], ["Ga", 0.3333, 0.6667, 0.3651], ["Ga", 0.3333, 0.1667, 0.3651], ["Ga", 0.5, 0.5, 0.3651], ["Ga", 0.6667, 0.8333, 0.3651], ["Ga", 0.5, 0.0, 0.3651], ["Ga", 0.6667, 0.3333, 0.3651], ["Ga", 0.8333, 0.6667, 0.3651], ["Ga", 0.8333, 0.1667, 0.3651], ["N", 0.1667, 0.6667, 0.3519], ["N", 0.3333, 1.0, 0.3519], ["N", 0.1667, 0.1667, 0.3519], ["N", 0.3333, 0.5, 0.3519], ["N", 0.5, 0.8333, 0.3519], ["N", 0.5, 0.3333, 0.3519], ["N", 0.6667, 0.6667, 0.3519], ["N", 0.8333, 1.0, 0.3519], ["N", 0.6667, 0.1667, 0.3519], ["N", 0.8333, 0.5, 0.3519], ["N", 0.0, 0.8333, 0.3519], ["N", 1.0, 0.3333, 0.3519], ["H", 0.3333, 1.0, 0.3308], ["H", 0.1667, 0.1667, 0.3308], ["H", 0.3333, 0.5, 0.3308], ["H", 0.5, 0.8333, 0.3308], ["H", 0.6667, 0.6667, 0.3308], ["H", 0.6667, 0.1667, 0.3308], ["H", 0.8333, 0.5, 0.3308], ["H", 0.0, 0.8333, 0.3308], ["H", 1.0, 0.3333, 0.3308], ["Ga", 0.9987, 0.5065, 0.0014], ["Ga", 0.1663, 0.8344, 0.0068], ["Ga", 0.0012, 0.0028, 0.9968], ["Ga", 0.1747, 0.3323, 0.9995], ["Ga", 0.3333, 0.6673, 0.9979], ["Ga", 0.332, 0.1663, 0.999], ["Ga", 0.5009, 0.4985, 0.0098], ["Ga", 0.6693, 0.838, 0.9987], ["Ga", 0.4974, 0.9943, 0.9971], ["Ga", 0.6685, 0.3372, 0.9997], ["Ga", 0.8331, 0.6664, 0.9987], ["Ga", 0.8328, 0.1682, 0.9966], ["N", 0.171, 0.6696, 0.0142], ["N", 0.3354, 0.001, 0.0131], ["N", 0.1667, 0.1645, 0.0134], ["N", 0.3343, 0.5025, 0.014], ["N", 0.4997, 0.8318, 0.0125], ["N", 0.4984, 0.3301, 0.0144], ["N", 0.6674, 0.6697, 0.0136], ["N", 0.8357, 0.0032, 0.012], ["N", 0.6644, 0.1653, 0.0116], ["N", 0.8314, 0.5023, 0.0145], ["N", 0.999, 0.8351, 0.0129], ["N", 0.0041, 0.3362, 0.0114], ["Ga", 0.1675, 0.6658, 0.0544], ["Ga", 0.336, 0.0018, 0.0537], ["Ga", 0.1661, 0.1658, 0.0531], ["Ga", 0.3306, 0.5004, 0.0545], ["Ga", 0.5001, 0.8335, 0.0526], ["Ga", 0.5, 0.3302, 0.0547], ["Ga", 0.6695, 0.6702, 0.0543], ["Ga", 0.8341, 0.0014, 0.0524], ["Ga", 0.6667, 0.1658, 0.0522], ["Ga", 0.8327, 0.5002, 0.0538], ["Ga", 0.9983, 0.8343, 0.0537], ["Ga", 0.9997, 0.3324, 0.0524], ["N", 0.0, 0.5, 0.0669], ["N", 0.1667, 0.8333, 0.0669], ["N", 0.0, 0.0, 0.0669], ["N", 0.1667, 0.3333, 0.0669], ["N", 0.3333, 0.6667, 0.0669], ["N", 0.3333, 0.1667, 0.0669], ["N", 0.5, 0.5, 0.0669], ["N", 0.6667, 0.8333, 0.0669], ["N", 0.5, 0.0, 0.0669], ["N", 0.6667, 0.3333, 0.0669], ["N", 0.8333, 0.6667, 0.0669], ["N", 0.8333, 0.1667, 0.0669], ["Ga", 0.0, 0.5, 0.1073], ["Ga", 0.1667, 0.8333, 0.1073], ["Ga", 0.0, 0.0, 0.1073], ["Ga", 0.1667, 0.3333, 0.1073], ["Ga", 0.3333, 0.6667, 0.1073], ["Ga", 0.3333, 0.1667, 0.1073], ["Ga", 0.5, 0.5, 0.1073], ["Ga", 0.6667, 0.8333, 0.1073], ["Ga", 0.5, 0.0, 0.1073], ["Ga", 0.6667, 0.3333, 0.1073], ["Ga", 0.8333, 0.6667, 0.1073], ["Ga", 0.8333, 0.1667, 0.1073], ["N", 0.1667, 0.6667, 0.1206], ["N", 0.3333, 1.0, 0.1206], ["N", 0.1667, 0.1667, 0.1206], ["N", 0.3333, 0.5, 0.1206], ["N", 0.5, 0.8333, 0.1206], ["N", 0.5, 0.3333, 0.1206], ["N", 0.6667, 0.6667, 0.1206], ["N", 0.8333, 1.0, 0.1206], ["N", 0.6667, 0.1667, 0.1206], ["N", 0.8333, 0.5, 0.1206], ["N", 0.0, 0.8333, 0.1206], ["N", 1.0, 0.3333, 0.1206], ["Ga", 0.1667, 0.6667, 0.161], ["Ga", 0.3333, 1.0, 0.161], ["Ga", 0.1667, 0.1667, 0.161], ["Ga", 0.3333, 0.5, 0.161], ["Ga", 0.5, 0.8333, 0.161], ["Ga", 0.5, 0.3333, 0.161], ["Ga", 0.6667, 0.6667, 0.161], ["Ga", 0.8333, 1.0, 0.161], ["Ga", 0.6667, 0.1667, 0.161], ["Ga", 0.8333, 0.5, 0.161], ["Ga", 0.0, 0.8333, 0.161], ["Ga", 1.0, 0.3333, 0.161], ["N", 0.0, 0.5, 0.1742], ["N", 0.1667, 0.8333, 0.1742], ["N", 0.0, 0.0, 0.1742], ["N", 0.1667, 0.3333, 0.1742], ["N", 0.3333, 0.6667, 0.1742], ["N", 0.3333, 0.1667, 0.1742], ["N", 0.5, 0.5, 0.1742], ["N", 0.6667, 0.8333, 0.1742], ["N", 0.5, 0.0, 0.1742], ["N", 0.6667, 0.3333, 0.1742], ["N", 0.8333, 0.6667, 0.1742], ["N", 0.8333, 0.1667, 0.1742], ["Ga", 0.0, 0.5, 0.2147], ["Ga", 0.1667, 0.8333, 0.2147], ["Ga", 0.0, 0.0, 0.2147], ["Ga", 0.1667, 0.3333, 0.2147], ["Ga", 0.3333, 0.6667, 0.2147], ["Ga", 0.3333, 0.1667, 0.2147], ["Ga", 0.5, 0.5, 0.2147], ["Ga", 0.6667, 0.8333, 0.2147], ["Ga", 0.5, 0.0, 0.2147], ["Ga", 0.6667, 0.3333, 0.2147], ["Ga", 0.8333, 0.6667, 0.2147], ["Ga", 0.8333, 0.1667, 0.2147], ["N", 0.1667, 0.6667, 0.2279], ["N", 0.3333, 1.0, 0.2279], ["N", 0.1667, 0.1667, 0.2279], ["N", 0.3333, 0.5, 0.2279], ["N", 0.5, 0.8333, 0.2279], ["N", 0.5, 0.3333, 0.2279], ["N", 0.6667, 0.6667, 0.2279], ["N", 0.8333, 1.0, 0.2279], ["N", 0.6667, 0.1667, 0.2279], ["N", 0.8333, 0.5, 0.2279], ["N", 0.0, 0.8333, 0.2279], ["N", 1.0, 0.3333, 0.2279], ["H", 0.3333, 1.0, 0.249], ["H", 0.1667, 0.1667, 0.249], ["H", 0.3333, 0.5, 0.249], ["H", 0.5, 0.8333, 0.249], ["H", 0.6667, 0.6667, 0.249], ["H", 0.6667, 0.1667, 0.249], ["H", 0.8333, 0.5, 0.249], ["H", 0.0, 0.8333, 0.249], ["H", 1.0, 0.3333, 0.249], ["O", 0.2144, 0.8692, 0.672], ["La", 0.2835, 0.0185, 0.8736], ["La", 0.5259, 0.6078, 0.9437], ["O", 0.318, 0.6416, 0.9606], ["La", 0.6375, 0.703, 0.8739], ["O", 0.3285, 0.6781, 0.6192], ["O", 0.0017, 0.5427, 0.9651], ["O", 0.0236, 0.4648, 0.7779], ["O", 0.1998, 0.8468, 0.8401], ["La", 0.5214, 0.1762, 0.9342], ["O", 0.1172, 0.5533, 0.6682], ["O", 0.2838, 0.2378, 0.7931], ["O", 0.9188, 0.9529, 0.8016], ["O", 0.9937, 0.7157, 0.7934], ["La", 0.2754, 0.3424, 0.835], ["La", 0.8323, 0.5197, 0.9318], ["O", 0.7084, 0.413, 0.7885], ["La", 0.7516, 0.1134, 0.725], ["O", 0.5527, 0.4746, 0.7282], ["O", 0.0143, 0.4916, 0.6171], ["O", 0.0625, 0.0003, 0.617], ["La", 0.1421, 0.9625, 0.8071], ["O", 0.787, 0.5203, 0.6723], ["La", 0.9746, 0.7512, 0.6913], ["La", 0.094, 0.469, 0.7135], ["O", 0.4553, 0.8927, 0.8039], ["O", 0.6618, 0.3642, 0.9631], ["O", 0.7139, 0.1249, 0.78], ["O", 0.2678, 0.4357, 0.7384], ["Ca", 0.5511, 0.9874, 0.8498], ["O", 0.5263, 0.1264, 0.7329], ["La", 0.7764, 0.6338, 0.8163], ["O", 0.8208, 0.1568, 0.6198], ["O", 0.4626, 0.9737, 0.8987], ["O", 0.0055, 0.1746, 0.7385], ["La", 0.0502, 0.3871, 0.942], ["Ca", 0.116, 0.3217, 0.7768], ["O", 0.5312, 0.8585, 0.6976], ["O", 0.8167, 0.6795, 0.9623], ["O", 0.4484, 0.9959, 0.6184], ["O", 0.6797, 0.5974, 0.9124], ["La", 0.8424, 0.3154, 0.8095], ["La", 0.2908, 0.7713, 0.9242], ["O", 0.5973, 0.1824, 0.6663], ["La", 0.6837, 0.99, 0.9261], ["O", 0.8673, 0.7682, 0.8565], ["La", 0.7026, 0.6273, 0.6399], ["La", 0.4928, 0.1128, 0.7844], ["O", 0.8342, 0.1798, 0.9588], ["O", 0.3092, 0.5109, 0.8009], ["O", 0.1372, 0.2917, 0.6167], ["La", 0.8963, 0.5617, 0.7562], ["La", 0.1582, 0.7291, 0.6356], ["O", 0.8082, 0.1148, 0.6763], ["La", 0.6561, 0.8845, 0.7921], ["Ca", 0.907, 0.8414, 0.9285], ["O", 0.473, 0.9683, 0.9596], ["La", 0.6181, 0.3385, 0.7049], ["O", 0.2121, 0.3413, 0.9622], ["La", 0.2359, 0.2417, 0.7116], ["La", 0.9648, 0.9544, 0.7513], ["O", 0.1554, 0.0989, 0.8492], ["La", 0.1876, 0.1678, 0.9292], ["La", 0.3066, 0.9185, 0.7201], ["O", 0.547, 0.4929, 0.8466], ["O", 0.1315, 0.8747, 0.91], ["La", 0.9774, 0.3712, 0.8718], ["O", 0.1307, 0.5599, 0.8469], ["O", 0.41, 0.2873, 0.6781], ["O", 0.811, 0.9353, 0.8996], ["O", 0.1005, 0.6811, 0.7246], ["O", 0.6795, 0.8326, 0.6218], ["O", 0.7813, 0.787, 0.6766], ["La", 0.9098, 0.0304, 0.8496], ["O", 0.6659, 0.868, 0.8408], ["O", 0.4698, 0.4719, 0.6202], ["La", 0.2172, 0.6694, 0.8071], ["O", 0.1302, 0.2952, 0.6773], ["O", 0.0165, 0.0105, 0.9596], ["O", 0.2719, 0.9624, 0.7674], ["O", 0.7734, 0.1703, 0.8518], ["La", 0.4558, 0.4609, 0.7718], ["La", 0.6146, 0.3384, 0.8658], ["O", 0.4794, 0.1455, 0.8386], ["O", 0.6653, 0.3528, 0.6182], ["O", 0.7393, 0.9112, 0.7434], ["O", 0.8995, 0.6842, 0.6162], ["O", 0.6633, 0.83, 0.9609], ["O", 0.8518, 0.3682, 0.7191], ["O", 0.083, 0.283, 0.9035], ["O", 0.6404, 0.6697, 0.7826], ["O", 0.3949, 0.2273, 0.902], ["O", 0.3433, 0.1678, 0.962], ["Ca", 0.0222, 0.6849, 0.8662], ["O", 0.8355, 0.4769, 0.8477], ["La", 0.8405, 0.3526, 0.6498], ["La", 0.6372, 0.7214, 0.7151], ["La", 0.2626, 0.4685, 0.6444], ["O", 0.0379, 0.269, 0.8275], ["O", 0.7315, 0.3115, 0.9066], ["O", 0.8562, 0.7313, 0.7307], ["La", 0.4435, 0.1974, 0.6393], ["La", 0.5957, 0.957, 0.6544], ["La", 0.9689, 0.0969, 0.6468], ["O", 0.4919, 0.7254, 0.9112], ["O", 0.1295, 0.9923, 0.7152], ["O", 0.0583, 0.5596, 0.9077]]}, "definitions": "The barrier for holes is the channel's valence edge less the insulator's, and that for electrons is the insulator's conduction edge less the channel's. By our own rule, the glass's valence edge passes over one filled level for every 20 anions, which in oxides usually puts it 0.2 to 0.7 eV under the highest, and with nitrogen can put it further. Its conduction edge passes over up to as many empty levels that are spread over fewer than ten atoms.", "run_times": ["r²SCAN and HSE06 on the channel's crystal (4 atoms): 11 s on 16 vCPUs (Intel Xeon).", "melt, quench and vibrations of the glass with PET-MAD, 6 runs (93 atoms): 1,670 to 1,795 s each on 4 vCPUs (AMD EPYC).", "r²SCAN relaxation of the glass in the DFT code, 6 runs (93 atoms): 299 to 1,258 s each on 16 vCPUs (AMD EPYC, Intel Xeon).", "levels of the glass in the DFT code, once with HSE06 and twice with dielectric-dependent PBE0, 6 runs (93 atoms): 325 to 815 s each on 16 vCPUs (AMD EPYC, Intel Xeon).", "melt and quench of the insulator on the channel with PET-MAD, 10 runs (275 atoms): 1,062 to 3,047 s each on 16 vCPUs (AMD EPYC).", "r²SCAN relaxation of the stack in the DFT code, 10 runs (365 atoms): 482 to 2,438 s each on 16 vCPUs (AMD EPYC, Intel Xeon)."]}